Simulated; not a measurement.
{"formula": "CaF2", "space_group": "Fm-3m", "property": "a dopant's or impurity's charge states, levels and formation energy", "of": {"defect": "interstitial Ru"}, "series": ["Guests between the atoms in CaF2 (Fm-3m)", "Ru between the atoms in different crystals"], "results": {"r²SCAN": {"method": {"name": "r²SCAN supercell at one k-point, searched from several starting structures in PBEsol, with more supplied afterwards, corrected for its size, and set against HSE06's band edges, with the energies of the states that are stable or nearly so from a larger supercell of 117 atoms", "program": "VASP 6.6.1 for the supercells and the alignment of the band edges, and our DFT code for the host's permittivities, gap in HSE06 and competing phases, with our own scripts for the search, the relaxations and the size correction", "known_error": "As it's run here, against 10 measured levels of interstitials (all in Si or Ge), this method was 0.08 eV off on average, or 7% of the gap (18% at worst), where guessing mid-gap is 27% off. Any that it didn't find in the gap (2) count as at its edge. That passed our mark. As it's run here, against 33 measured levels of 4d and 5d metals on a site (21 in Si or Ge), this method was 0.18 eV off on average, or 14% of the gap (35% at worst), and mostly too high, where guessing mid-gap is 26% off. Any that it didn't find in the gap (5) count as at its edge. That passed our mark. The tests of the method as it's run here weren't blind: the calculation, and our rules for which values count, were refined after results on those cases had been seen, though nothing was fitted to them. Formation energies were checked only for 8 interstitial 3d metals in Si, and were 0.43 eV (16%) from measured ones on average, and mostly too low.", "formation_energies": "They are VASP's, all lowered by 0.20 eV, which is our DFT code's difference from it on single points at a charge of +1, each with its own elements. That is because VASP's PAW files here are lighter. At a charge of +4 the shifted energy still lies about 0.28 eV above our DFT code's."}, "values": {"host_band_gap_in_HSE06_eV": 9.44, "stable_charges": null, "transition_levels": [{"charges": "+4/+3", "above_valence_band_eV": 1.19, "below_conduction_band_eV": 8.26}, {"charges": "+3/+2", "above_valence_band_eV": 3.04, "below_conduction_band_eV": 6.4}, {"charges": "+2/+1", "above_valence_band_eV": 4.04, "below_conduction_band_eV": 5.41}, {"charges": "+1/0", "above_valence_band_eV": 7.21, "below_conduction_band_eV": 2.23}, {"charges": "0/-2", "above_valence_band_eV": null, "below_conduction_band_eV": null}, {"charges": "-2/-3", "above_valence_band_eV": null, "below_conduction_band_eV": null}, {"charges": "-3/-4", "above_valence_band_eV": 8.73, "below_conduction_band_eV": 0.72}], "formation_energy_with_fermi_level_at_valence_band_top_eV": {"+4": -7.75, "+3": -6.57, "+2": -3.52, "+1": 0.51, "0": 7.72, "-1": 15.97, "-2": null, "-3": 31.82, "-4": 40.55}, "formation_energy_with_fermi_level_in_mid_gap_eV": 5.24, "growth_for_these_energies": {"favours_the_defect": "most", "chemical_potentials_from_elements_at_0_K_eV": {"Ru": 0.0}, "in_equilibrium_with": ["elemental Ru"]}, "unpaired_electrons": {"+4": 0, "+3": 1, "+2": 2, "+1": 3, "0": 0, "-2": 0, "-3": 1, "-4": 0}, "capture_of_a_carrier": {"charge_before": 2, "captures": "electron", "zero_phonon_line_eV": 5.41, "relaxation_energy_eV": 2.12, "mean_phonon_energy_meV": 53, "huang_rhys_factor": 40.0, "classical_barrier_to_nonradiative_capture_eV": 1.27, "emission_peak_if_radiative_eV": 3.29, "emission_width_at_300_K_eV": 0.9}}, "bader_charges": {"method": "Bader's partition of r²SCAN's density in our DFT code, on VASP's structures and spins, in units of e. They are usually much smaller than formal charges.", "by_the_cell's_charge": {"+4": {"guest": 2.02, "nearest_neighbours": [{"element": "F", "count": 8, "mean_charge": -0.69, "in_the_perfect_crystal": -0.85}]}, "+3": {"guest": 1.7, "nearest_neighbours": [{"element": "F", "count": 8, "mean_charge": -0.75, "in_the_perfect_crystal": -0.85}]}, "+2": {"guest": 1.29, "nearest_neighbours": [{"element": "F", "count": 8, "mean_charge": -0.79, "in_the_perfect_crystal": -0.85}]}, "+1": {"guest": 0.81, "nearest_neighbours": [{"element": "Ca", "count": 6, "mean_charge": 1.66, "in_the_perfect_crystal": 1.69}, {"element": "F", "count": 8, "mean_charge": -0.83, "in_the_perfect_crystal": -0.85}]}, "0": {"guest": 0.22, "nearest_neighbours": [{"element": "Ca", "count": 1, "mean_charge": 1.41, "in_the_perfect_crystal": 1.69}, {"element": "F", "count": 4, "mean_charge": -0.8, "in_the_perfect_crystal": -0.85}]}, "−3": {"guest": -1.73, "nearest_neighbours": [{"element": "Ca", "count": 5, "mean_charge": 1.54, "in_the_perfect_crystal": 1.69}]}, "−4": {"guest": -2.28, "nearest_neighbours": [{"element": "Ca", "count": 5, "mean_charge": 1.51, "in_the_perfect_crystal": 1.69}]}}}, "second_code": {"method": "Our DFT code repeated the stable states in r²SCAN as single points on VASP's structures and spins, with its own PAW files and its own energies of the elements. It then searched each for a lower electronic state, with the spin free and the atoms held. The structures, the band edges, any change in a larger supercell and any hydrogen-like estimate are taken from the first calculation, so those aren't checked.", "levels_above_valence_band": {"(+4/+3)": {"VASP_eV": 1.19, "dft_eV": 1.29, "difference_as_percent_of_the_gap": 1.1}, "(+3/+2)": {"VASP_eV": 3.04, "dft_eV": 3.17, "difference_as_percent_of_the_gap": 1.3}, "(+2/+1)": {"VASP_eV": 4.04, "dft_eV": 4.09, "difference_as_percent_of_the_gap": 0.6}, "(+1/0)": {"VASP_eV": 7.21, "dft_eV": 7.18, "difference_as_percent_of_the_gap": -0.3}, "(−3/−4)": {"VASP_eV": 8.73, "dft_eV": 8.76, "difference_as_percent_of_the_gap": 0.3}}, "formation_energy_from_the_elements_in_mid_gap": {"VASP_eV": 5.44, "dft_eV": 5.24, "difference_as_percent": -3.7}, "search_by_charge": {"+4": "It found no state more than 0.05 eV lower.", "+3": "It found no state more than 0.05 eV lower.", "+2": "It found no state more than 0.05 eV lower.", "+1": "It found no state more than 0.05 eV lower.", "0": "It found no state more than 0.05 eV lower.", "−3": "It found no state more than 0.05 eV lower.", "−4": "It found no state more than 0.05 eV lower."}}, "g0w0": {"method": "Our DFT code ran G₀W₀ from r²SCAN, without spin–orbit coupling, on the host's own cell, with a k-mesh of 4×4×4, and on the defect's closed shells, with the supercell's 60 sites and one k-point. A closed shell's quasiparticle gives the level with the atoms held, and our own code corrects that for the cell's size, taking its charge as a point. VASP's energy of the relaxation that follows is added where an electron leaves, and subtracted where one arrives. A level that takes several electrons at once is the mean of its steps. These levels weren't converged in the cell's size or checked against measurements, and a d or f level can depend strongly on the functional from which G₀W₀ starts.", "host's_gap_eV": 11.57, "levels": {"(+4/+3)": {"r²SCAN's_level_as_percent_of_HSE06's_gap": 13, "G₀W₀'s_level_above_its_valence_band_eV": 2.26, "as_percent_of_its_gap": 20, "steps": [{"from_charge": 4, "to_charge": 3, "G₀W₀'s_level_with_the_atoms_held_eV": 4.63, "r²SCAN's_relaxation_energy_eV": 2.24, "change_in_a_larger_supercell_eV": -0.13}]}, "(−3/−4)": {"r²SCAN's_level_as_percent_of_HSE06's_gap": 92, "G₀W₀'s_level_above_its_valence_band_eV": 10.5, "as_percent_of_its_gap": 91, "steps": [{"from_charge": -4, "to_charge": -3, "G₀W₀'s_level_with_the_atoms_held_eV": 9.6, "r²SCAN's_relaxation_energy_eV": 1.21, "change_in_a_larger_supercell_eV": -0.31}]}}}}, "HSE06": {"method": {"name": "HSE06 supercell at one k-point, with the atoms relaxed from where r²SCAN left them after a search in PBEsol, and also from where the other hybrid did, and from the structures that were supplied afterwards, and corrected for its size, with r²SCAN's changes of energy in a larger supercell of 117 atoms", "program": "Our DFT code, after the semilocal runs in VASP 6.6.1, with our own scripts for the search, the relaxations and the size correction", "known_error": "As it's run here, against 9 measured levels of interstitials (all in Si or Ge), this method was 0.13 eV off on average, or 12% of the gap (28% at worst), where guessing mid-gap is 26% off. Any that it didn't find in the gap (2) count as at its edge. That missed our pass mark, since it lacked over a fifth of the levels. It gave no value for 1 more. As it's run here, against 33 measured levels of 4d and 5d metals on a site (21 in Si or Ge), this method was 0.12 eV off on average, or 10% of the gap (32% at worst), and mostly too high, where guessing mid-gap is 26% off. Any that it didn't find in the gap (6) count as at its edge. That passed our mark. The tests of the method as it's run here weren't blind: the calculation, and our rules for which values count, were refined after results on those cases had been seen, though nothing was fitted to them."}, "values": {"host_band_gap_eV": 9.44, "stable_charges": null, "transition_levels": [{"charges": "+4/+3", "above_valence_band_eV": 1.23, "below_conduction_band_eV": 8.22}, {"charges": "+3/+2", "above_valence_band_eV": 3.18, "below_conduction_band_eV": 6.26}, {"charges": "+2/+1", "above_valence_band_eV": 4.19, "below_conduction_band_eV": 5.25}, {"charges": "+1/0", "above_valence_band_eV": 7.25, "below_conduction_band_eV": 2.19}, {"charges": "0/-3", "above_valence_band_eV": null, "below_conduction_band_eV": null}, {"charges": "-3/-4", "above_valence_band_eV": 8.96, "below_conduction_band_eV": 0.48}], "capture_of_a_carrier": {"charge_before": 2, "captures": "electron", "zero_phonon_line_eV": 5.25, "relaxation_energy_eV": 2.34, "mean_phonon_energy_meV": 54, "huang_rhys_factor": 43.0, "classical_barrier_to_nonradiative_capture_eV": 0.9, "emission_peak_if_radiative_eV": 2.91, "emission_width_at_300_K_eV": 0.95}}}, "DD-RSH-CAM": {"method": {"name": "DD-RSH-CAM supercell at one k-point, with the atoms relaxed from where r²SCAN left them after a search in PBEsol, and also from where the other hybrid did, and from the structures that were supplied afterwards, and corrected for its size, with r²SCAN's changes of energy in a larger supercell of 117 atoms", "program": "Our DFT code, after the semilocal runs in VASP 6.6.1, with our own scripts for the search, the relaxations and the size correction", "known_error": "As it's run here, against 9 measured levels of interstitials (all in Si or Ge), this method was 0.23 eV off on average, or 20% of the gap (54% at worst), and mostly too high, where guessing mid-gap is 26% off. Any that it didn't find in the gap (2) count as at its edge. That missed our pass mark, since it lacked over a fifth of the levels. It gave no value for 1 more. As it's run here, against 31 measured levels of 4d and 5d metals on a site (21 in Si or Ge), this method was 0.17 eV off on average, or 13% of the gap (32% at worst), and mostly too high, where guessing mid-gap is 25% off. Any that it didn't find in the gap (6) count as at its edge. That passed our mark. It gave no value for 2 more. The tests of the method as it's run here weren't blind: the calculation, and our rules for which values count, were refined after results on those cases had been seen, though nothing was fitted to them."}, "values": {"host_band_gap_eV": 13.34, "stable_charges": null, "transition_levels": [{"charges": "+4/+3", "above_valence_band_eV": 3.41, "below_conduction_band_eV": 9.93}, {"charges": "+3/+2", "above_valence_band_eV": 5.76, "below_conduction_band_eV": 7.59}, {"charges": "+2/+1", "above_valence_band_eV": 6.92, "below_conduction_band_eV": 6.42}, {"charges": "+1/0", "above_valence_band_eV": 10.83, "below_conduction_band_eV": 2.52}, {"charges": "0/-3", "above_valence_band_eV": null, "below_conduction_band_eV": null}, {"charges": "-3/-4", "above_valence_band_eV": 12.28, "below_conduction_band_eV": 1.06}], "capture_of_a_carrier": {"charge_before": 1, "captures": "hole", "zero_phonon_line_eV": 6.92, "relaxation_energy_eV": 2.43, "mean_phonon_energy_meV": 45, "huang_rhys_factor": 53.7, "classical_barrier_to_nonradiative_capture_eV": 2.07, "emission_peak_if_radiative_eV": 4.49, "emission_width_at_300_K_eV": 0.93}}}}, "agreement": "This defect has no settled list of stable charges in r²SCAN, HSE06 or DD-RSH-CAM, so the functionals aren't compared on those, or on whether it has donor or acceptor levels. Of the levels that can be compared, (+4/+3) differs most: r²SCAN, HSE06 and DD-RSH-CAM put it 13%, 13% and 26% of the way up their gaps, and differ by 13% of the gap. Levels that aren't settled in r²SCAN, HSE06 and DD-RSH-CAM are left out of this comparison, and may differ more. These results aren't independent: they share the structures that were supplied, the hybrids otherwise start from r²SCAN's structures and spins, or from each other's, and try no other charge, and r²SCAN takes HSE06's band edges. At a charge of 0 the two hybrids ended in different structures. Each tried the other's only where its notes say so, and no value of r²SCAN's comes from either. At a charge of 0 their spins differ, with a net moment of 0 μB in r²SCAN, 0 μB in HSE06 and 2 μB in DD-RSH-CAM.", "formation_energy_from_the_elements_in_mid_gap": {"about": "The guest comes from its element at 0 K, and any atom that it replaces returns to its own, so no compound limits their chemical potentials. The Fermi level is in the middle of HSE06's gap, and each method has its own lowest charge there. The elements have r²SCAN's structures and magnetic orders in each method, but for weak moments and moves worth under 0.05 eV, and any change that r²SCAN found in a larger supercell is added in each, unless the notes on HSE06 say otherwise. Unless it's noted otherwise, the r²SCAN and rev-vdW-DF2 values are VASP's, shifted by our DFT code's difference from it on single points in r²SCAN. The HSE06 value comes from the same code and supercells as its levels, with no dispersion forces. The rev-vdW-DF2 value comes from single points in VASP on r²SCAN's structures and spins, at each charge within 0.5 eV of the lowest in r²SCAN. HSE06's and rev-vdW-DF2's formation energies haven't been checked against measurements. The shift of VASP's values is 0.20 eV downwards.", "r²SCAN": {"program": "VASP, shifted towards our DFT code", "charge": 1, "energy_eV": 5.24}, "HSE06": {"no_value": "It isn't settled in this method."}, "rev-vdW-DF2": {"program": "VASP, shifted towards our DFT code", "charge": 1, "energy_eV": 6.18}, "agreement": {"on_the_sign": "they agree", "spread_eV": 0.94, "spread_as_percent_of_the_mean_size": 16}}, "explaining_quantities": {"about": "These are for the first supercell, and the charges that came out stable, except those whose energy is only an estimate. Each functional relaxes from the last one's structure, and stops once it's predicted to gain under 8 meV more (16 in r²SCAN, after its first step), so distances may be a few hundredths of an Å off its own minimum, or still the last one's. One k-point can split bonds that should be equal, by as much as 6% for a soft centre in a narrow gap, and so a splitting of that size doesn't show a real distortion. A guest's move off its site may be false too. Orbitals are Kohn–Sham ones at the supercell's one k-point, which misses the band edges, and count from that functional's own valence-band top with no correction for the cell's charge, so they aren't transition levels. The nearest atoms needn't all be bonded.", "host_band_edges_on_r²SCAN's_structure_with_the_mean_potentials_aligned": {"r²SCAN": {"valence_band_top_eV": 0.0, "conduction_band_bottom_eV": 8.04}, "HSE06": {"valence_band_top_eV": -1.04, "conduction_band_bottom_eV": 8.41}}, "host_static_permittivity_in_r²SCAN_principal_values": [7.2, 7.2, 7.2], "r²SCAN": {"moments_and_shares": "within VASP's atomic spheres", "by_charge": {"+4": {"is_settled": false, "nearest_atoms_Å": {"F": [2.04, 2.04, 2.04, 2.04, 2.04, 2.04, 2.04, 2.04]}, "largest_move_of_a_host_atom_Å": 0.33, "the_cell's_moment_μB": 0, "highest_filled_orbital": {"eV": -0.01, "percent_on_the_guest": 75}, "lowest_empty_orbital": {"eV": 2.75, "percent_on_the_guest": 70}}, "+3": {"is_settled": false, "nearest_atoms_Å": {"F": [2.05, 2.05, 2.05, 2.06, 2.06, 2.06, 2.4, 2.41]}, "largest_move_of_a_host_atom_Å": 0.32, "the_cell's_moment_μB": 1, "moment_on_the_guest_μB": 0.86, "highest_filled_orbital": {"eV": 1.39, "percent_on_the_guest": 71}, "lowest_empty_orbital": {"eV": 3.5, "percent_on_the_guest": 83}}, "+2": {"is_settled": false, "nearest_atoms_Å": {"F": [2.11, 2.11, 2.13, 2.12, 2.38, 2.38, 2.39, 2.39]}, "largest_move_of_a_host_atom_Å": 0.26, "the_cell's_moment_μB": 2, "moment_on_the_guest_μB": 1.77, "highest_filled_orbital": {"eV": 2.78, "percent_on_the_guest": 77}, "lowest_empty_orbital": {"eV": 4.14, "percent_on_the_guest": 77}}, "+1": {"is_settled": false, "nearest_atoms_Å": {"F": [2.36, 2.36, 2.37, 2.37, 2.36, 2.37, 2.37, 2.36], "Ca": [2.87, 2.87, 2.87, 2.87]}, "largest_move_of_a_host_atom_Å": 0.16, "the_cell's_moment_μB": 3, "moment_on_the_guest_μB": 2.72, "highest_filled_orbital": {"eV": 3.68, "percent_on_the_guest": 90}, "lowest_empty_orbital": {"eV": 6.57, "percent_on_the_guest": 89}}, "0": {"is_settled": false, "nearest_atoms_Å": {"F": [2.11, 2.11, 2.11, 2.11], "Ca": [2.43]}, "largest_move_of_a_host_atom_Å": 0.89, "the_cell's_moment_μB": 0, "highest_filled_orbital": {"eV": 4.94, "percent_on_the_guest": 84}, "lowest_empty_orbital": {"eV": 7.55, "percent_on_the_guest": 84}}, "-3": {"is_settled": false, "nearest_atoms_Å": {"Ca": [2.48, 2.98, 2.98, 2.99, 2.99], "F": [3.09, 3.09, 3.09]}, "largest_move_of_a_host_atom_Å": 1.9, "the_cell's_moment_μB": 1, "moment_on_the_guest_μB": 1.29, "highest_filled_orbital": {"eV": 5.55, "percent_on_the_guest": 89}, "lowest_empty_orbital": {"eV": 6.64, "percent_on_the_guest": 91}}, "-4": {"is_settled": false, "nearest_atoms_Å": {"Ca": [2.37, 2.89, 2.89, 2.89, 2.89]}, "largest_move_of_a_host_atom_Å": 1.99, "the_cell's_moment_μB": 0, "highest_filled_orbital": {"eV": 5.91, "percent_on_the_guest": 92}, "lowest_empty_orbital": {"eV": 7.48, "percent_on_the_guest": 49}}}}, "HSE06": {"moments_and_shares": "Hirshfeld's and Voronoi's, in our DFT code", "by_charge": {"+4": {"is_settled": false, "nearest_atoms_Å": {"F": [2.01, 2.02, 2.02, 2.02, 2.02, 2.02, 2.02, 2.02]}, "largest_move_of_a_host_atom_Å": 0.34, "the_cell's_moment_μB": 0, "highest_filled_orbital": {"eV": 0.09, "percent_on_the_guest": 65}, "lowest_empty_orbital": {"eV": 4.86, "percent_on_the_guest": 63}}, "+3": {"is_settled": false, "nearest_atoms_Å": {"F": [2.02, 2.02, 2.02, 2.03, 2.03, 2.03, 2.43, 2.43]}, "largest_move_of_a_host_atom_Å": 0.36, "the_cell's_moment_μB": 1, "moment_on_the_guest_μB": 0.83, "highest_filled_orbital": {"eV": 1.39, "percent_on_the_guest": 62}, "lowest_empty_orbital": {"eV": 5.34, "percent_on_the_guest": 76}}, "+2": {"is_settled": false, "nearest_atoms_Å": {"F": [2.08, 2.08, 2.1, 2.1, 2.39, 2.39, 2.39, 2.39]}, "largest_move_of_a_host_atom_Å": 0.28, "the_cell's_moment_μB": 2, "moment_on_the_guest_μB": 1.68, "highest_filled_orbital": {"eV": 2.9, "percent_on_the_guest": 68}, "lowest_empty_orbital": {"eV": 6.38, "percent_on_the_guest": 70}}, "+1": {"is_settled": false, "nearest_atoms_Å": {"F": [2.36, 2.36, 2.36, 2.36, 2.36, 2.36, 2.36, 2.36], "Ca": [2.89, 2.89, 2.89, 2.89]}, "largest_move_of_a_host_atom_Å": 0.17, "the_cell's_moment_μB": 3, "moment_on_the_guest_μB": 2.58, "highest_filled_orbital": {"eV": 4.12, "percent_on_the_guest": 80}, "lowest_empty_orbital": {"eV": 8.72, "percent_on_the_guest": 78}}, "0": {"is_settled": false, "nearest_atoms_Å": {"F": [2.1, 2.1, 2.1, 2.1], "Ca": [2.4]}, "largest_move_of_a_host_atom_Å": 0.86, "the_cell's_moment_μB": 0, "highest_filled_orbital": {"eV": 5.53, "percent_on_the_guest": 73}, "lowest_empty_orbital": {"eV": 9.74, "percent_on_the_guest": 68}}, "-3": {"is_settled": false, "nearest_atoms_Å": {"Ca": [2.53, 2.96, 2.96, 2.96, 2.96], "F": [3.07, 3.07, 3.07, 3.08]}, "largest_move_of_a_host_atom_Å": 1.91, "the_cell's_moment_μB": 1, "moment_on_the_guest_μB": 1.28, "highest_filled_orbital": {"eV": 6.1, "percent_on_the_guest": 83}, "lowest_empty_orbital": {"eV": 8.69, "percent_on_the_guest": 70}}, "-4": {"is_settled": false, "nearest_atoms_Å": {"Ca": [2.37, 2.85, 2.85, 2.85, 2.85]}, "largest_move_of_a_host_atom_Å": 2.0, "the_cell's_moment_μB": 0, "highest_filled_orbital": {"eV": 6.46, "percent_on_the_guest": 80}, "lowest_empty_orbital": {"eV": 8.84, "percent_on_the_guest": 27}}}}, "DD-RSH-CAM": {"moments_and_shares": "Hirshfeld's and Voronoi's, in our DFT code", "by_charge": {"+4": {"is_settled": false, "nearest_atoms_Å": {"F": [1.98, 1.98, 1.98, 1.98, 1.98, 1.98, 1.98, 1.98]}, "largest_move_of_a_host_atom_Å": 0.38, "the_cell's_moment_μB": 0, "highest_filled_orbital": {"eV": 0.0, "percent_on_the_guest": 64}, "lowest_empty_orbital": {"eV": 9.62, "percent_on_the_guest": 65}}, "+3": {"is_settled": false, "nearest_atoms_Å": {"F": [1.99, 1.99, 1.99, 1.99, 2.0, 2.0, 2.46, 2.46]}, "largest_move_of_a_host_atom_Å": 0.41, "the_cell's_moment_μB": 1, "moment_on_the_guest_μB": 0.87, "highest_filled_orbital": {"eV": 1.57, "percent_on_the_guest": 72}, "lowest_empty_orbital": {"eV": 10.17, "percent_on_the_guest": 77}}, "+2": {"is_settled": false, "nearest_atoms_Å": {"F": [2.05, 2.05, 2.07, 2.07, 2.38, 2.39, 2.39, 2.39]}, "largest_move_of_a_host_atom_Å": 0.31, "the_cell's_moment_μB": 2, "moment_on_the_guest_μB": 1.73, "highest_filled_orbital": {"eV": 3.3, "percent_on_the_guest": 68}, "lowest_empty_orbital": {"eV": 11.54, "percent_on_the_guest": 71}}, "+1": {"is_settled": false, "nearest_atoms_Å": {"F": [2.35, 2.35, 2.35, 2.35, 2.35, 2.35, 2.35, 2.35], "Ca": [2.89, 2.89, 2.89, 2.89]}, "largest_move_of_a_host_atom_Å": 0.17, "the_cell's_moment_μB": 3, "moment_on_the_guest_μB": 2.63, "highest_filled_orbital": {"eV": 5.14, "percent_on_the_guest": 82}, "lowest_empty_orbital": {"eV": 13.55, "percent_on_the_guest": 12}}, "0": {"is_settled": false, "nearest_atoms_Å": {"F": [2.41, 2.41, 2.41, 2.41, 2.41, 2.41, 2.63, 2.62], "Ca": [2.81, 2.81, 2.82, 2.82]}, "largest_move_of_a_host_atom_Å": 0.27, "the_cell's_moment_μB": 2, "moment_on_the_guest_μB": 1.79, "highest_filled_orbital": {"eV": 8.03, "percent_on_the_guest": 81}, "lowest_empty_orbital": {"eV": 13.64, "percent_on_the_guest": 15}}, "-3": {"is_settled": false, "nearest_atoms_Å": {"Ca": [2.62, 3.0, 3.01, 3.01, 3.01], "F": [3.07, 3.07, 3.07, 3.07]}, "largest_move_of_a_host_atom_Å": 1.95, "the_cell's_moment_μB": 1, "moment_on_the_guest_μB": 1.93, "highest_filled_orbital": {"eV": 8.28, "percent_on_the_guest": 47}, "lowest_empty_orbital": {"eV": 12.69, "percent_on_the_guest": 20}}, "-4": {"is_settled": false, "nearest_atoms_Å": {"Ca": [2.56, 2.93, 2.94, 2.94, 2.94], "F": [3.19, 3.2]}, "largest_move_of_a_host_atom_Å": 2.04, "the_cell's_moment_μB": 0, "moment_on_the_guest_μB": 1.38, "highest_filled_orbital": {"eV": 8.61, "percent_on_the_guest": 34}, "lowest_empty_orbital": {"eV": 12.73, "percent_on_the_guest": 19}}}}}, "structure": {"host": {"relaxed_in": "r²SCAN", "relaxed_by": "our DFT code", "cell": {"a": 5.438}, "sites": [["Ca", "4a", 0, 0, 0], ["F", "8c", 0.25, 0.25, 0.25]], "starting_structure": "a measured one from the Crystallography Open Database"}, "defect_in_r²SCAN": {"supercell_vectors_Å": [[-2.719, 5.438, 8.157], [8.157, 5.438, 2.719], [-8.157, 5.438, -2.719]], "the_16_nearest_atoms_from_the_guest_by_charge_Å": {"+4, not settled": [["F", 1.17, 1.18, 1.18], ["F", -1.17, 1.18, -1.18], ["F", -1.18, -1.18, 1.17], ["F", 1.18, 1.18, -1.17], ["F", -1.17, -1.18, -1.18], ["F", 1.17, -1.18, 1.18], ["F", -1.18, 1.18, 1.17], ["F", 1.18, -1.18, -1.17], ["Ca", -0.02, 0.0, 3.0], ["Ca", -3.0, 0.0, -0.01], ["Ca", 0.02, 0.0, -3.0], ["Ca", 3.0, 0.0, 0.02], ["Ca", 0.0, 3.05, 0.0], ["Ca", 0.0, -3.05, 0.0], ["F", 1.39, 1.37, 4.01], ["F", 1.39, -1.37, 4.01]], "+3, not settled": [["F", 1.22, 1.1, -1.23], ["F", -1.22, -1.1, 1.23], ["F", 1.12, 1.22, 1.21], ["F", -1.13, -1.22, -1.21], ["F", 1.21, -1.22, 1.13], ["F", -1.21, 1.22, -1.13], ["F", 1.37, -1.42, -1.37], ["F", -1.38, 1.41, 1.38], ["Ca", 2.97, -0.05, -0.04], ["Ca", -2.97, 0.05, 0.04], ["Ca", 0.07, -0.07, -2.98], ["Ca", -0.07, 0.07, 2.98], ["Ca", -0.06, 3.0, 0.06], ["Ca", 0.06, -3.01, -0.06], ["F", -1.36, 1.33, -4.0], ["F", -1.35, -3.98, 1.39]], "+2, not settled": [["F", 1.2, 1.19, 1.26], ["F", -1.2, -1.19, -1.26], ["F", 1.21, 1.19, -1.27], ["F", -1.21, -1.19, 1.27], ["F", 1.37, -1.4, 1.35], ["F", -1.37, 1.4, -1.36], ["F", 1.38, -1.4, -1.35], ["F", -1.38, 1.4, 1.35], ["Ca", 2.92, -0.08, 0.01], ["Ca", -2.92, 0.08, -0.01], ["Ca", -0.08, 2.94, 0.0], ["Ca", 0.08, -2.94, 0.0], ["Ca", -0.01, 0.01, 2.95], ["Ca", 0.01, -0.01, -2.95], ["F", 4.03, 1.34, -1.36], ["F", -4.03, -1.34, 1.36]], "+1, not settled": [["F", 1.37, -1.37, -1.36], ["F", 1.37, 1.36, -1.36], ["F", -1.36, -1.36, -1.37], ["F", 1.36, -1.37, 1.37], ["F", -1.37, 1.37, 1.36], ["F", -1.36, 1.37, -1.37], ["F", -1.37, -1.36, 1.36], ["F", 1.36, 1.37, 1.37], ["Ca", 2.87, 0.0, 0.01], ["Ca", 0.01, 0.0, -2.87], ["Ca", -2.87, 0.0, -0.01], ["Ca", -0.01, 0.0, 2.87], ["Ca", 0.0, 2.88, 0.0], ["Ca", 0.0, -2.88, 0.0], ["F", 4.09, -1.37, -1.36], ["F", 4.09, 1.37, -1.36]], "0, not settled": [["F", -0.07, 1.49, -1.49], ["F", -0.07, -1.49, -1.49], ["F", -0.09, 1.49, 1.49], ["F", -0.09, -1.49, 1.49], ["Ca", -2.43, 0.0, 0.01], ["Ca", 1.24, 0.0, -2.73], ["Ca", 1.19, 0.0, 2.75], ["Ca", 1.22, -2.75, 0.0], ["Ca", 1.22, 2.75, 0.0], ["F", 2.57, -1.37, 1.39], ["F", 2.57, 1.37, 1.39], ["F", 2.6, 1.4, -1.39], ["F", 2.6, -1.4, -1.39], ["F", -3.03, 1.48, -1.48], ["F", -3.03, -1.48, -1.48], ["F", -3.04, -1.48, 1.5]], "-3, not settled": [["Ca", 0.01, 2.48, 0.0], ["Ca", -2.93, -0.55, 0.01], ["Ca", 0.0, -0.55, -2.93], ["Ca", 2.94, -0.55, 0.0], ["Ca", 0.01, -0.55, 2.94], ["F", -2.12, -0.74, -2.12], ["F", 2.13, -0.73, -2.12], ["F", -2.12, -0.73, 2.13], ["F", 2.13, -0.73, 2.13], ["Ca", 0.0, -3.43, 0.01], ["F", -0.01, -2.68, -2.13], ["F", -2.14, -2.68, 0.03], ["F", 2.14, -2.68, -0.01], ["F", 0.02, -2.68, 2.15], ["F", -1.27, 3.47, -1.52], ["F", -1.52, 3.47, 1.28]], "-4, not settled": [["Ca", 0.0, 2.37, 0.0], ["Ca", -2.81, -0.66, 0.0], ["Ca", 0.0, -0.66, -2.81], ["Ca", 2.81, -0.66, 0.0], ["Ca", 0.01, -0.66, 2.81], ["F", -2.19, -0.9, -2.2], ["F", -2.2, -0.89, 2.2], ["F", 2.21, -0.9, -2.2], ["F", 2.2, -0.89, 2.2], ["Ca", 0.0, -3.5, 0.0], ["F", -0.02, -2.83, -2.15], ["F", 0.02, -2.83, 2.16], ["F", -2.15, -2.83, 0.03], ["F", 2.16, -2.83, -0.01], ["F", -1.51, 3.39, 1.3], ["F", -1.3, 3.39, -1.51]]}}}, "notes": {"on all the methods": ["Charges from +4 to −4 were calculated, in a supercell of 60 atoms whose images lie 10.2 Å apart. There, at one mean-value k-point, away from Γ, VASP relaxed 124 defect structures with PBEsol, and then, with r²SCAN, the best at each charge that the defect held. A relaxation stops, often at its first step in the second functional, once it is predicted to gain under 4 meV more in the first or 8 meV in the second (16 after its first step), and that gain is counted. One that runs out of steps may have up to 50 meV left. The size correction (after Kumagai and Oba) uses a static permittivity of 7.2. Of the structures in PBEsol, 68 began from random places, at charges of +4, +3, +2, +1, 0, −1 and −2. Where PBEsol left other forms near the best there, the lowest few were relaxed in r²SCAN too. Last, 18 in PBEsol began from the best structure of a nearby charge. That stage, with its finds carried to nearby charges, lowered the first supercell's own state by 0.67 eV at −1, 2.15 eV at −2, 3.15 eV at −3 and 4.70 eV at −4. Since the first supercell's size can decide between close structures, one more of them, at a charge of −2, was relaxed in r²SCAN in a larger one too. No clearly lower state came of that. After all that, three more structures were supplied, since other runs of ours suggested a lower state or a further stable charge. At −3 and −4 there were two that we had reached by relaxations, at this charge or others, from a structure that our searches by DFT had found for another guest in this crystal. At 0 there was one that we had reached by relaxations, at this charge or others, in a further search of spins on some of the structures that this study had found in PBEsol. Each was relaxed in r²SCAN in the first supercell and, if it was sound there, in the larger one, which decides. That lowered r²SCAN's own state by 0.13 eV at 0, 1.16 eV at −3 and 1.68 eV at −4. Each form that we had reached so was also tried in PBEsol at any nearby charge where it seemed promising, and only the best were supplied.", "But for what was supplied, only its likeliest places and some random ones were calculated, so a lower one may have been missed.", "A guest that takes a host atom's site, and leaves that atom between the others, can count as this defect too, but the search often misses such forms. The values aren't compared with those of the two as separate defects, which may cost less.", "Only the nearest neighbours are listed, so longer bonds may be left out.", "Every value leaves out spin–orbit coupling, which in r²SCAN hardly changes the host's gap.", "The host was relaxed with its symmetry kept. On a coarser k-mesh that both codes took, VASP's gap with the supercell's PAW files differs from our DFT code's in HSE06 by −0.006 eV (−0.1%), and in DD-RSH-CAM by −0.030 eV (−0.2%).", "DD-RSH-CAM's share of exact exchange comes from the electronic permittivity in r²SCAN, and wasn't made self-consistent. Fitted to the screening in the random-phase approximation on r²SCAN's bands, its inverse range is 1.51 Å⁻¹.", "The search can still miss a lower structure. In 91 settled defects of a random sample, twelve further random starting structures at each charge that they held lowered the least energy at some Fermi level by over 0.1 eV in 11, in r²SCAN's first supercell. The median of those falls was 0.4 eV (17% of the gap), and the largest 1.9 eV. Counting unstable charges too, 27 of 424 states fell by over 0.1 eV. This record's values include no such further random structures.", "To scale any error here, 0.1 eV is 1.1% of this crystal's gap in HSE06. The tests and other runs of ours that the methods' notes cite mostly used earlier builds of the programs."], "on r²SCAN": ["Aligned by the mean electrostatic potential, HSE06's valence-band top lies 1.04 eV below r²SCAN's, and its conduction-band bottom 0.37 eV above r²SCAN's, whose gap is 8.04 eV with the supercell's settings. Unless it is said below, a deep level stays put while those edges move, so its depth changes by that edge's shift.", "With r²SCAN, VASP also relaxed the states that are stable or nearly so in a larger supercell, of 117 atoms whose images lie 12.8 Å apart, and corrected them likewise. That changed their energies by −0.15 eV at +4, −0.28 eV at +3, −0.11 eV at +2, −0.08 eV at +1, −0.06 eV at 0, +0.05 eV at −1, +0.03 eV at −2, +0.30 eV at −3 and −0.01 eV at −4. The results include those changes, while the structures and the relaxation that follows a capture are the first cell's. Any other charge takes the change of the nearest one that was repeated. Counting from the valence-band top, the first cell alone gave (+4/+3) at 1.32 eV; (+3/+2) at 2.87 eV; (+2/+1) at 4.01 eV; (+1/0) at 7.19 eV; (0/−3) at 7.91 eV; (−3/−4) at 9.04 eV. Not all of that is settled. A still larger cell might move (+4/+3), (+3/+2), (0/−3) and (−3/−4) by up to as much again, either way.", "At a charge of +2, with two unpaired electrons and 88% of the atoms' spin on one Ru, it has 8 F at 2.11 to 2.39 Å. At a charge of +1, with three unpaired electrons and 89% of the atoms' spin on one Ru, it has 8 F at 2.36 Å and 6 Ca at 2.87 Å. At a charge of +3, with one unpaired electron and 85% of the atoms' spin on one Ru, it has 8 F at 2.05 to 2.41 Å. At a charge of +4, it has 8 F at 2.04 Å. At a charge of 0, it has 4 F at 2.11 Å and 1 Ca at 2.43 Å, and one Ca atom has moved 0.9 Å away from it.", "At a charge of −2 it or the atoms near it can rearrange, but the best such structure that was found misses being stable by 0.12 eV where it comes nearest: it has 3 F at 2.15 to 2.60 Å and 1 Ca at 2.31 Å, and one F atom has moved 2.1 Å away from it.", "At a charge of +2 the defect can capture an electron from the conduction-band bottom, which frees 5.41 eV. The atoms then move, by 3.0 amu^½ Å in mass-weighted distance, and give 2.12 eV to phonons, so the emission peaks at 3.29 eV. Of that relaxation, 0.64 eV is the correction for the cell's size, mostly for the ions' polarisation beyond it. The motion and its forces are only those within the cell. By the forces that set off that motion, the phonons' mean energy is 53 meV, and so the Huang–Rhys factor is 40. That makes the band 0.79 eV wide at half its height in the cold, and 0.90 eV at 300 K. The two states' parabolas cross 1.3 eV up, which is the classical barrier to capture without light. Any error in HSE06's gap passes into these energies. Stiff modes rule the phonons' mean energy, so the Huang–Rhys factor is a lower bound. This isn't the light of a transition within Ru's own d or f shells, which wasn't calculated. In our tests of an earlier version of this method in GaN, emission peaks were 0.15 to 0.9 eV too low, or 4 to 26% of its gap.", "Where Ru has a partly filled d or f shell, its levels are less sure, since r²SCAN misplaces such a shell. The study stops at a charge of +4, though the defect may have more electrons to lose. So a level may be missing, and the formation energy too high where the Fermi level is low. Runs beyond it were made, but some didn't settle or moved atoms too far out for this cell. The study stops at a charge of −4, though the defect may have room for more electrons. So a level may be missing, and the formation energy too high where the Fermi level is high.", "The closed shell at a charge of −2 came out unstable beside a stable open one, from whose structure it may not have been started. So a lower form or spin of it may have been missed, and its energy and levels aren't settled.", "These numbers aren't settled, and are only for information. The charges that came out stable are +4, +3, +2, +1, 0, −3 and −4. With the Fermi level at the valence-band top, the formation energy came out at 23.90 eV at a charge of −2. Counted from the valence-band top, the runs put the level (0/−3) at 8.03 eV.", "With the Fermi level less than 2.19 eV above the valence-band top its energy is below zero, so it would form until it had pushed the Fermi level back.", "The size correction reaches 5.8 eV in the first supercell, so the energy at a charge of +4, +3, +2 and −4 is less sure. By this method, the last hole at a charge of +4 is bound hardly more deeply, if at all, than one that traps itself in the perfect crystal, which gains 1.76 eV with its self-interaction avoided. So it may belong or pass to the host, and that charge may not be stable. Its structure at a charge of −3 and −4 isn't described here, and may differ by bonds that are broken or made. HSE06 often makes so wide a gap too narrow, by a few tenths of an eV or, in the widest, by over 2 eV, so levels may lie further from one edge or both than is given, and one just inside the true gap may be missed. The edges' error also passes into the formation energies of charged states, and of those with a shallow or localised carrier.", "The chemical potentials rest on energies at 0 K in r²SCAN, by our DFT code, of the elements, the host and any competing phases, each relaxed within its symmetry and searched for lower magnetic states in small cells. Those phases were picked from lists of known and predicted crystals by earlier calculations and learned potentials' estimates, so one may have been missed. Unmeasured cells that seem to be only the host with a little of the guest weren't counted."], "on HSE06": ["Our DFT code then relaxed the perfect cell and 17 of the defect's structures in HSE06, on the same lattice. The perfect cell's atoms hardly moved. The valence-band top is the perfect cell's highest level, moved by HSE06's step from its k-point to the true top, and the gap of 9.4 eV is HSE06's by our DFT code.", "The study in r²SCAN has these doubts. The closed shell at a charge of −2 came out unstable beside a stable open one, from whose structure it may not have been started. So a lower form or spin of it may have been missed, and its energy and levels aren't settled. The hybrid started only from what was supplied, and from that study's structures and what those became in the other hybrid, so a level beside a charge of −2 isn't settled here either.", "At each structure's end our DFT code searched for a lower electronic state, with the net spin free. The atoms were held in that search, so it can miss a state that is lower only once they have moved. For the states that count it found none more than 0.03 eV lower.", "At a charge of −4 the defect was also relaxed from the structure and spin that it has in DD-RSH-CAM, which gave no clearly lower state that it holds tightly. At a charge of −1 the defect was also relaxed from the structure and spin that it has in DD-RSH-CAM, which gave no clearly lower state that it holds tightly. Last, this hybrid relaxed the defect straight from each supplied structure. At 0, −3 and −4 that gave the state that counts, whose gain on relaxing is from there.", "With r²SCAN, VASP also relaxed the states that are stable or nearly so in a larger supercell, of 117 atoms whose images lie 12.8 Å apart, and corrected them likewise. That changed their energies by −0.15 eV at +4, −0.28 eV at +3, −0.11 eV at +2, −0.08 eV at +1, −0.06 eV at 0, +0.05 eV at −1, +0.03 eV at −2, +0.30 eV at −3 and −0.01 eV at −4. HSE06 wasn't run in that cell, and its energies at those charges are given the same changes. A still larger cell might move a level by up to as much again, either way. Any other charge takes the change of the nearest one that was repeated.", "As the Fermi level rises through the gap, the defect's charge seems to go from +4 to +3, then +2, then +1, then 0, then −3, then −4. (+4/+3) lies 1.23 eV above the valence-band top and 8.22 eV below the conduction-band bottom. (+3/+2) lies 3.18 eV above the valence-band top and 6.26 eV below the conduction-band bottom. (+2/+1) lies 4.19 eV above the valence-band top and 5.25 eV below the conduction-band bottom. (+1/0) lies 7.25 eV above the valence-band top and 2.19 eV below the conduction-band bottom. (0/−3) isn't settled, and came out 8.30 eV above the valence-band top and 1.14 eV below the conduction-band bottom. It takes more than one electron at once (negative U), and there the charge −1 lies 0.13 eV higher and −2 lies 0.06 eV higher. (−3/−4) lies 8.96 eV above the valence-band top and 0.48 eV below the conduction-band bottom.", "Counting from the valence-band top, the study from r²SCAN's energies, in the same gap, has (+4/+3) at 1.19 eV; (+3/+2) at 3.04 eV; (+2/+1) at 4.04 eV; (+1/0) at 7.21 eV; (0/−3) at 8.03 eV; (−3/−4) at 8.73 eV. Not all of that study's levels are settled.", "At a charge of +2, with two unpaired electrons and 84% of the atoms' spin on one Ru, it has 8 F at 2.08 to 2.39 Å. At a charge of +3, with one unpaired electron and 83% of the atoms' spin on one Ru, it has 8 F at 2.02 to 2.43 Å. At a charge of +1, with three unpaired electrons and 86% of the atoms' spin on one Ru, it has 8 F at 2.36 Å. At a charge of +4, it has 8 F at 2.02 Å. At a charge of 0, it has 4 F at 2.10 Å and 1 Ca at 2.40 Å, and one Ca atom has moved 0.9 Å away from it.", "At a charge of −2 it can rearrange, but the best such structure that was found misses being stable by 0.06 eV where it comes nearest: it has 3 F at 2.14 to 2.58 Å and 1 Ca at 2.32 Å, and one F atom has moved 2.1 Å away from it.", "The defect's own relaxation in HSE06 gained 0.05 eV at +4, 0.05 eV at +3, 0.02 eV at +2, 0.02 eV at +1, 0.01 eV at 0, 0.03 eV at −1, 0.02 eV at −2, 0.02 eV at −3 and 0.03 eV at −4.", "At a charge of +2 the defect can capture an electron from the conduction-band bottom, which frees 5.25 eV. The atoms then move, by 3.2 amu^½ Å in mass-weighted distance, and give 2.34 eV to phonons, so the emission peaks at 2.91 eV. Of that relaxation, 0.66 eV is the correction for the cell's size, mostly for the ions' polarisation beyond it. The motion and its forces are only those within the cell. By the forces that set off that motion, the phonons' mean energy is 54 meV, and so the Huang–Rhys factor is 43. That makes the band 0.84 eV wide at half its height in the cold, and 0.95 eV at 300 K. The two states' parabolas cross 0.90 eV up, which is the classical barrier to capture without light. Any error in HSE06's gap passes into these energies. Stiff modes rule the phonons' mean energy, so the Huang–Rhys factor is a lower bound. This isn't the light of a transition within Ru's own d or f shells, which wasn't calculated. This hybrid's light, as it's calculated here, wasn't checked against measurement.", "Where Ru has a partly filled d or f shell, its levels are less sure, since its starting structures and spins come mostly from semilocal functionals, and a hybrid too can misplace such a shell. The study stops at a charge of +4, though the defect may have more electrons to lose. So a level may be missing where the Fermi level is low. Runs beyond it were made, but some didn't settle or moved atoms too far out for this cell. The study stops at a charge of −4, though the defect may have room for more electrons. So a level may be missing where the Fermi level is high.", "In the study in r²SCAN, the last hole at a charge of +4 is bound hardly more deeply, if at all, than one that traps itself in the perfect crystal, which gains 1.76 eV with its self-interaction avoided. So it may belong or pass to the host, and that charge may not be stable. HSE06 often makes so wide a gap too narrow, by a few tenths of an eV or, in the widest, by over 2 eV, so levels may lie further from one edge or both than is given, and one just inside the true gap may be missed."], "on DD-RSH-CAM": ["Our DFT code then relaxed the perfect cell and 16 of the defect's structures in DD-RSH-CAM, on the same lattice. The perfect cell's atoms hardly moved. The valence-band top is the perfect cell's highest level, moved by DD-RSH-CAM's step from its k-point to the true top, and the gap of 13.3 eV is DD-RSH-CAM's by our DFT code. DD-RSH-CAM's share of exact exchange falls from 100% at short range to 46% at long range, which is the inverse of the crystal's electronic permittivity, and is half way between at 0.3 Å.", "The study in r²SCAN has these doubts. The closed shell at a charge of −2 came out unstable beside a stable open one, from whose structure it may not have been started. So a lower form or spin of it may have been missed, and its energy and levels aren't settled. The hybrid started only from what was supplied, and from that study's structures and what those became in the other hybrid, so a level beside a charge of −2 isn't settled here either.", "At each structure's end our DFT code searched for a lower electronic state, with the net spin free. The atoms were held in that search, so it can miss a state that is lower only once they have moved. At a charge of −4 the state that counts is that search's, with opposed moments and no net spin, and lies 0.62 eV below the state with no net spin from which the search began, which is part of its gain on relaxing.", "At a charge of −4 the defect was also relaxed from the structure and spin that it has in HSE06, which gave no clearly lower state that it holds tightly. Last, this hybrid relaxed the defect straight from each supplied structure. At −3 and −4 that gave the state that counts, whose gain on relaxing is from there. At 0 that gave no clearly lower state that is counted.", "With r²SCAN, VASP also relaxed the states that are stable or nearly so in a larger supercell, of 117 atoms whose images lie 12.8 Å apart, and corrected them likewise. That changed their energies by −0.15 eV at +4, −0.28 eV at +3, −0.11 eV at +2, −0.08 eV at +1, −0.06 eV at 0, +0.05 eV at −1, +0.03 eV at −2, +0.30 eV at −3 and −0.01 eV at −4. DD-RSH-CAM wasn't run in that cell, and its energies at those charges are given the same changes. A still larger cell might move a level by up to as much again, either way. Any other charge takes the change of the nearest one that was repeated. But the hybrid's state takes −0.03 eV at 0 instead, which is r²SCAN's change for another of its structures or spins.", "As the Fermi level rises through the gap, the defect's charge seems to go from +4 to +3, then +2, then +1, then 0, then −3, then −4. (+4/+3) lies 3.41 eV above the valence-band top and 9.93 eV below the conduction-band bottom. (+3/+2) lies 5.76 eV above the valence-band top and 7.59 eV below the conduction-band bottom. (+2/+1) lies 6.92 eV above the valence-band top and 6.42 eV below the conduction-band bottom. (+1/0) lies 10.83 eV above the valence-band top and 2.52 eV below the conduction-band bottom. (0/−3) isn't settled, and came out 11.30 eV above the valence-band top and 2.05 eV below the conduction-band bottom. It takes more than one electron at once (negative U), and there the charge −1 lies 0.15 eV higher and −2 lies 0.45 eV higher. (−3/−4) lies 12.28 eV above the valence-band top and 1.06 eV below the conduction-band bottom.", "Counting from the valence-band top, the study from r²SCAN's energies, in HSE06's gap of 9.4 eV, has (+4/+3) at 1.19 eV; (+3/+2) at 3.04 eV; (+2/+1) at 4.04 eV; (+1/0) at 7.21 eV; (0/−3) at 8.03 eV; (−3/−4) at 8.73 eV. That puts (+4/+3) 8.25 eV, (+3/+2) 6.40 eV, (+2/+1) 5.41 eV, (+1/0) 2.23 eV, (0/−3) 1.41 eV and (−3/−4) 0.72 eV below HSE06's conduction-band bottom. Not all of that study's levels are settled.", "At a charge of +2, with two unpaired electrons and 86% of the atoms' spin on one Ru, it has 8 F at 2.05 to 2.39 Å. At a charge of +3, with one unpaired electron and 87% of the atoms' spin on one Ru, it has 6 F at 1.99 Å. At a charge of +1, with three unpaired electrons and 88% of the atoms' spin on one Ru, it has 8 F at 2.35 Å. At a charge of +4, it has 8 F at 1.98 Å. At a charge of 0, with two unpaired electrons and 88% of the atoms' spin on one Ru, it has 8 F at 2.41 to 2.63 Å and 6 Ca at 2.81 Å.", "At a charge of −2 it can rearrange, but the best such structure that was found misses being stable by 0.45 eV where it comes nearest: it has 3 F at 2.15 to 2.43 Å and 1 Ca at 2.35 Å, and one F atom has moved 2.2 Å away from it.", "The defect's own relaxation in DD-RSH-CAM gained 0.33 eV at +4, 0.24 eV at +3, 0.08 eV at +2, 0.03 eV at +1, 0.02 eV at 0, 0.13 eV at −1, 0.08 eV at −2, 0.16 eV at −3 and 0.74 eV at −4.", "At a charge of +1 the defect can capture a hole from the valence-band top, which frees 6.92 eV. The atoms then move, by 3.5 amu^½ Å in mass-weighted distance, and give 2.43 eV to phonons, so the emission peaks at 4.49 eV. Of that relaxation, 0.77 eV is the correction for the cell's size, mostly for the ions' polarisation beyond it. The motion and its forces are only those within the cell. By the forces that set off that motion, the phonons' mean energy is 45 meV, and so the Huang–Rhys factor is 54. That makes the band 0.78 eV wide at half its height in the cold, and 0.93 eV at 300 K. The two states' parabolas cross 2.1 eV up, which is the classical barrier to capture without light. Any error in DD-RSH-CAM's gap passes into these energies. Stiff modes rule the phonons' mean energy, so the Huang–Rhys factor is a lower bound. This isn't the light of a transition within Ru's own d or f shells, which wasn't calculated. This hybrid's light, as it's calculated here, wasn't checked against measurement.", "Where Ru has a partly filled d or f shell, its levels are less sure, since its starting structures and spins come mostly from semilocal functionals, and a hybrid too can misplace such a shell. The study stops at a charge of +4, though the defect may have more electrons to lose. So a level may be missing where the Fermi level is low. Runs beyond it were made, but some didn't settle or moved atoms too far out for this cell. The study stops at a charge of −4, though the defect may have room for more electrons. So a level may be missing where the Fermi level is high.", "In the study in r²SCAN, the last hole at a charge of +4 is bound hardly more deeply, if at all, than one that traps itself in the perfect crystal, which gains 1.76 eV with its self-interaction avoided. So it may belong or pass to the host, and that charge may not be stable. In our tests on seven alkali halides, DD-RSH-CAM's gap was within 0.45 eV of the measured one in five, and 0.8 and 1.3 eV too wide in the two fluorides. So this gap may be too wide, and levels may lie nearer one edge or both than is given."]}, "run_times": ["HSE06 single point, with a search for lower states, in our DFT code, 2 runs (60 to 61 atoms): 194 to 413 s each on 8 vCPUs (AMD EPYC, Intel Xeon).", "HSE06 relaxation, with a search for lower states, in our DFT code, 15 runs (60 to 61 atoms): 82 to 2,982 s each on 8 vCPUs (AMD EPYC, Intel Xeon).", "HSE06 band edges of the host in our DFT code (3 atoms): 7 s on 16 vCPUs (AMD EPYC).", "DD-RSH-CAM single point, with a search for lower states, in our DFT code, 2 runs (60 to 61 atoms): 270 to 4,635 s each on 8 vCPUs (AMD EPYC).", "DD-RSH-CAM relaxation, with a search for lower states, in our DFT code, 16 runs (60 to 61 atoms): 139 to 6,732 s each on 8 vCPUs (AMD EPYC, Intel Xeon).", "DD-RSH-CAM band edges of the host in our DFT code (3 atoms): 8 s on 16 vCPUs (AMD EPYC).", "HSE06 relaxation, with a search for lower states, in our DFT code, 3 runs (61 atoms): 18 to 36 s each on one H100.", "DD-RSH-CAM relaxation, with a search for lower states, in our DFT code, 3 runs (61 atoms): 34 to 73 s each on one H100.", "HSE06 single point of a reference in our DFT code (2 atoms): 45 s on 8 vCPUs (AMD EPYC).", "r²SCAN single point, with a search for lower states, in our DFT code, 8 runs (60 to 61 atoms): 30 to 148 s each on 8 vCPUs (AMD EPYC, AMD EPYC 9755, Intel Xeon).", "r²SCAN single point of a reference in our DFT code (2 atoms): 9 s on 8 vCPUs (Intel Xeon).", "G₀W₀ of the host in our DFT code (3 atoms): 6 s on 16 vCPUs (AMD EPYC).", "G₀W₀ of a doped supercell in our DFT code, 4 runs (61 atoms): 36 to 226 s each on 16 vCPUs (AMD EPYC, AMD EPYC 9755)."]}